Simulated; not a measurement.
{"formula": "Zr2Zn3In3", "space_group": "Pmmm", "property": "relaxed structure and formation energy", "method": {"name": "r²SCAN", "program": "dft", "known_error": "On alloys and other crystals with few anions or none in our tests, it missed measured formation enthalpies by 0.05 eV per atom and volumes by 1.5% on average. Its competing phases and elements may have used one too. Put on one zero, their energies agreed within 0.13 meV per atom in nine of ten, but about one magnetic run in fifty ended in another state."}, "notes": ["A learned potential took the relaxation's first steps, and DFT finished it. No distortion of lower symmetry was looked for, except any that an order of spins or orbitals brings, so the crystal may be unstable against one.", "The hull is built from a list of measured and predicted phases of these elements, in the same method. Most of those were relaxed by a learned potential and then loosely by DFT, which in a few left the potential's cell as it was.", "In our tests the cohesive energies of 22 transition metals missed by 0.4 eV per atom on average, and a compound carries its elements' errors in proportion.", "The states at the Fermi level are averaged over about 0.1 eV.", "A label such as Zn1 counts that element's sites, in the structure's order.", "The formation energy is relative to ω-Zr (lower in r²SCAN than its usual form), hcp Zn and tetragonal In.", "Our list of phases has no other structure of this formula, so none was compared."], "structure": {"cell": {"a": 4.251, "b": 4.25, "c": 8.422}, "sites": [["Zr", "2q", 0, 0, 0.2448], ["Zn", "1b", 0.5, 0, 0], ["Zn", "1e", 0, 0.5, 0], ["Zn", "1g", 0, 0.5, 0.5], ["In", "1d", 0.5, 0, 0.5], ["In", "2t", 0.5, 0.5, 0.2331]], "relaxed_in": "r²SCAN", "before_relaxation": {"source": "a guess, made by putting other elements into another crystal's structure, and relaxing or resizing it with learned potentials", "space_group": "Pmmm", "cell": {"a": 4.235, "b": 4.255, "c": 8.468}, "sites": [["Zr", "2q", 0, 0, 0.2434], ["Zn", "1b", 0.5, 0, 0], ["Zn", "1e", 0, 0.5, 0], ["Zn", "1g", 0, 0.5, 0.5], ["In", "1d", 0.5, 0, 0.5], ["In", "2t", 0.5, 0.5, 0.2334]]}}, "values": {"formation_energy_eV_per_atom": -0.371, "energy_above_hull_meV_per_atom": 0, "cohesive_energy_eV_per_atom": 3.24, "band_gap_eV": 0.0, "states_at_fermi_level_per_eV_per_atom": 0.27, "unenhanced_sommerfeld_coefficient_mJ_per_K2_per_mol_of_atoms": 0.63, "density_g_per_cm3": 7.89, "volume_Å3_per_atom": 19.02, "magnetic_order": "none", "dimensions_of_bonding": 3, "is_polar": false, "nearest_neighbours_Å": {"Zn–In": 2.89, "Zr–Zn": 2.96}, "neighbours": {"Zr": "6 Zn (4 at 2.96 and 2 at 3.02 Å) and 6 In (4 at 3.01 and 2 at 3.02 Å) [cuboctahedron]", "Zn1": "4 In at 2.89 Å, 4 Zr at 2.96 Å and 4 Zn at 3.01 Å [cuboctahedron]", "Zn2": "4 In at 2.89 Å, 4 Zr at 2.96 Å and 4 Zn at 3.01 Å [cuboctahedron]", "Zn3": "8 In (4 at 3.01 and 4 at 3.09 Å) and 4 Zr at 3.02 Å [cuboctahedron]", "In1": "4 Zn at 3.01 Å, 4 Zr at 3.02 Å and 4 In at 3.09 Å [cuboctahedron]", "In2": "6 Zn (4 at 2.89 and 2 at 3.09 Å), 4 Zr at 3.01 Å and 2 In at 3.09 Å [cuboctahedron]"}, "lowest_mixture_of_other_formulas": [{"formula": "ZrZn2In", "space_group": "P4/mmm", "share_of_atoms": 0.5, "formation_energy_eV_per_atom": -0.359, "structure_is_from": "Alexandria"}, {"formula": "ZrZnIn2", "space_group": "P4/mmm", "share_of_atoms": 0.5, "formation_energy_eV_per_atom": -0.351, "structure_is_by_analogy": true}], "energy_above_that_mixture_meV_per_atom": -15}, "notes_on_the_results": {"notes": ["The relaxed crystal is itself among the listed phases, one built by analogy with a form of Zr₂Zn₃Ga₃.", "No lower state came from starting with parallel spins."]}, "run_times": {"relaxation_and_ground_state": ["The learned potential PET-MAD, first guess at the structure, which DFT may not use (8 atoms): 9 s on 4 vCPUs (Intel Xeon).", "r²SCAN single point, 5 runs (8 atoms): from 11 s (216 k-points, light settings) to 21 s (600 k-points) on 4 vCPUs (AMD EPYC), summing to 76 s.", "r²SCAN relaxation (8 atoms, 280 k-points, 4 steps): 13 s on 16 vCPUs (AMD EPYC).", "r²SCAN single point with band energies (8 atoms, 294 k-points, bands at 275 k-points): 16 s on 16 vCPUs (AMD EPYC).", "Together these used 13 vCPU-minutes."]}}